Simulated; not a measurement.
{"formula": "Ti2Ni3Zn2", "space_group": "R-3m", "property": "orbital make-up of the electronic states", "method": {"name": "r²SCAN, with Löwdin's projections of the states", "program": "our DFT code", "known_error": "In our tests on 61 crystals, our DFT code and VASP agreed within 0.05 eV on a centre and 1 point on a share nine times in ten, but another choice of orbitals often changes a share by 10 to 60% of itself, and typically moves a centre by 0.1 eV, or by 0.3 for an early metal's d and 0.7 for a metal's p."}, "notes": ["Our DFT code projects the states on free atoms' orbitals, made orthogonal by Löwdin's method, and our own script averages over energy, so counts and shares are approximate.", "A shell's centre is the mean energy of the middle 80% of its filled states, over all its element's atoms, and its marks are the means around their 10% and 90% points. Its count includes its share of the bonds, so a formally empty shell has one too.", "In our tests against measurement (in arXiv:1505.05245 and arXiv:2007.11150), r²SCAN put the d states of Zn and Cd 1.6 to 3.2 eV too high.", "Energies are from the Fermi level, and states are counted down to −12 eV, or −17 for Ti 3d and Zn 3d. A shell may have gaps between its marks, so its centre is a mean and needn't be a level. Weight in a distant band can pull a mark far out, and the centre too.", "Densities of states are of both spins, and are converged to about 5%, except beside narrow peaks and in dips. Those at the Fermi level are averaged over about 0.1 eV, so beside a steep edge they take in its tail.", "The rest of the states lies in shells that aren't named, such as most elements' outer s, or in no orbital, as between the atoms. Most metals' empty p shells aren't projected on, so their neighbours' counts and shares take in part of that weight."], "caution": "The crystal's structure or ground state is in some doubt; see the notes after the results.", "values": {"filled_shells": {"Ti 3d": {"electrons_per_atom": 3.1, "centre_eV": -2.41, "lower_mark_eV": -4.6, "upper_mark_eV": -0.5}, "Ni 3d": {"electrons_per_atom": 8.8, "centre_eV": -2.59, "lower_mark_eV": -3.8, "upper_mark_eV": -1.5}, "Zn 3d": {"electrons_per_atom": 10.0, "centre_eV": -7.51, "lower_mark_eV": -7.8, "upper_mark_eV": -7.1}}, "states_at_the_fermi_level_per_eV_per_atom": 0.51, "mean_states_per_eV_per_atom_in_ranges_from_the_fermi_level": {"−1.5 to 0 eV": 0.57, "−0.3 to 0 eV": 0.38, "0 to 0.3 eV": 0.51, "0 to 1.5 eV": 0.79}, "shares_at_the_fermi_level_percent": {"Ti 3d": 44, "Ni 3d": 30, "the rest": 26}, "states_at_the_fermi_level_per_eV_per_atom_of_its_element": {"Ti 3d": 0.78, "Ni 3d": 0.35, "Zn 3d": 0.006}}, "structure": {"cell": {"a": 4.165, "c": 18.704}, "sites": [["Ti", "6c", 0, 0, 0.3898], ["Ni", "3a", 0, 0, 0], ["Ni", "6c", 0, 0, 0.2611], ["Zn", "6c", 0, 0, 0.1328]], "relaxed_in": "r²SCAN", "starting_structure": "a calculated one from the Alexandria database"}, "ground_state": {"method": "r²SCAN", "program": "our DFT code", "energy_above_hull_meV_per_atom": 46, "magnetic_order": "ferromagnetic"}, "notes_on_the_results": {"notes": ["Within 1.5 eV of the Fermi level the density of states, per eV and atom and averaged over about 0.1 eV, is highest (1.25) at +0.95 eV. Within 1.5 eV of the Fermi level it is lowest (0.32) at −0.25 eV.", "The remaining notes are on the crystal's structure and ground state.", "DFT often gives a metal weak moments that the real one lacks, so this one's may not be real."]}, "run_times": {"this_property": ["Our DFT code, r²SCAN single point with density of states (7 atoms, 10×10×10 k-mesh, 19×19×19 k-mesh for the density of states, spin-polarised): 64 s on 16 vCPUs (AMD EPYC)."]}}